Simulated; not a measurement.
{"formula": "SbSBr", "space_group": "Pnma", "property": "large polarons", "method": {"name": "r²SCAN+rVV10, by Fröhlich's model and Feynman's solution of it, from the band masses, the Born charges and the vibrations at Γ, with the response to a field in r²SCAN", "program": "dft", "known_error": "In our tests on six simple semiconductors and halides, the electrons' coupling lay within 20% of the value that follows from measurements in five (listed by Devreese, arXiv:cond-mat/0004497) and was half of it in CuCl (whose measured phonon we took from memory), and holes, edges of d or f bands and compounds of Pb, Bi or Po weren't tested."}, "notes": ["Spin–orbit coupling is left out. Where an edge is made of the levels of Sb or Br, other than s levels, it can change that carrier's mass severalfold, and the other values change with the mass.", "Masses are in electron masses, at the polar phonons' energy from each band edge, and α is the Fröhlich coupling. The model leaves out short-range forces, which can trap a carrier whatever its α.", "Here k is in the reciprocal vectors of the cell that is given.", "The remaining notes are on the crystal's structure and ground state.", "The gap in r²SCAN+rVV10 is typically 20 to 30% too narrow, by our tests."], "caution": "Some of these results are doubtful; see the notes after them.", "values": {"electron_frohlich_coupling": 2.25, "electron_polaron_binding_meV": 40, "electron_polaron_mass_m_e": 0.72, "hole_frohlich_coupling": 2.84, "hole_polaron_binding_meV": 52, "hole_polaron_mass_m_e": 1.4, "mean_longitudinal_polar_phonon_meV": 18}, "structure": {"cell": {"a": 8.332, "b": 3.948, "c": 9.774}, "sites": [["Sb", "4c", 0.1199, 0.25, 0.1331], ["S", "4c", 0.339, 0.25, 0.4531], ["Br", "4c", 0.0129, 0.25, 0.6762]], "relaxed_in": "r²SCAN+rVV10", "starting_structure": "a measured one from the Crystallography Open Database"}, "ground_state": {"method": "r²SCAN+rVV10", "program": "dft", "energy_above_hull_meV_per_atom": 0, "magnetic_order": "none"}, "notes_on_the_results": {"notes": ["ε∞ is 7.51 and ε₀ is 98.9, and 1/ε∞ − 1/ε₀, as a mean over directions, is 0.111. The longitudinal polar modes that screen most lie between 9 and 34 meV. One mean stands for them only roughly.", "Electrons, at a point near k = (0.25, 0, 0.33): the conductivity mass is 0.43, and α uses ⟨√m⟩² = 0.49. Summed over the polar modes, α is 2.25, and with a mean phonon of 17 meV the length √(ħ/2mω) is 21.2 Å. The polaron is bound by 40.2 meV, and its mass is 0.72. With the band's anisotropy, the coupling is taken to add to the polaron's mass as α = 2.57 would in a round band. By direction and band, the masses run from about 0.25 to 1.4 or more, so one mass stands for them only roughly. At 0.22 Å⁻¹ from this edge the band is still within 0.04 eV of it, where even the heaviest fitted mass would put it 0.13 eV away. So the band is flatter along that way than the model takes it to be, or has another valley there, and these carriers' values are rough.", "Holes, at a point near k = (0, 0.22, 0): the conductivity mass is 0.77, and α uses ⟨√m⟩² = 0.79. Summed over the polar modes, α is 2.84, and with a mean phonon of 18 meV the length √(ħ/2mω) is 16.5 Å. The polaron is bound by 52.3 meV, and its mass is 1.4."]}, "run_times": {"this_property": ["r²SCAN+rVV10 finite-difference Γ-point phonons with their ground state (12 atoms, 60 k-points): 52 s on 16 vCPUs (AMD EPYC).", "r²SCAN DFPT permittivity and Born charges with their ground state (12 atoms, 60 k-points, further k-points of its own for the field's response): 17 s on 16 vCPUs (Intel Xeon).", "r²SCAN+rVV10 single point with band energies, 2 runs (12 atoms, 36 k-points): 12 s (bands at 99 k-points) and 14 s (bands at 197 k-points) on 16 vCPUs (AMD EPYC).", "r²SCAN+rVV10 single point with band energies, 5 runs (12 atoms, 36 k-points): from 5 s (bands at 1 k-point) to 9 s (bands at 8 k-points) on 4 vCPUs (AMD EPYC), summing to 29 s.", "Together these used 27 vCPU-minutes."]}}